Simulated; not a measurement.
{"property": "capture of carriers at a defect's level", "host": "diamond", "formula": "C", "space_group": "Fd-3m", "defect": "Sc on a site of C", "symbol": "Sc_C", "level": "(+1/0)", "series": ["Capture at the levels of Sc_C in diamond", "Capture at the (+1/0) level of Sc_C in diamond, alone and with a neighbouring defect", "Capture at the (+1/0) level of defects on a site of C in diamond", "Capture at the (+1/0) level of Sc on a group-IV site, in several hosts"], "method": "Every value is calculated by DFT, and not measured, in our plane-wave PAW DFT code. Each is under its method's name: the screened hybrid HSE06; DD-r²SCAN, which is r²SCAN with a share of 1/ε∞ = 0.173 of unscreened exact exchange; the middle-range hybrid HISS; or plain r²SCAN, whose gap is too narrow. The cell has 216 sites, on r²SCAN's lattice, with a shifted 2×2×2 k-mesh and smooth cutoffs centred on 390 eV (HSE06, DD-r²SCAN, HISS and r²SCAN). Each charge's start came from a search of many sites, shapes and spins in r²SCAN and HSE06. HSE06 relaxed those starts. To find two states that a downhill path joins, one charge's structure is then given the other charge and relaxed. Each method relaxed both states at those spins, and followed each along the line through the minima, with closed shells kept unpolarised. Lower electronic states were searched for at both minima's structures, and not at the other points. The points take a looser SCF tolerance than the default, which moved a test's energy by under 0.2 meV. Where the carrier leaves its orbital on the defect, the difference of the two curves is extended as a straight line. Levels have Kumagai and Oba's correction (Phys. Rev. B 89, 195205), and count from that method's own band edges. Cross-sections follow Alkauskas, Yan and Van de Walle (Phys. Rev. B 90, 075202), on each method's anharmonic curves. All take HSE06's electron–phonon coupling with the bands within 26 meV of the edge, uncorrected for the cell's charge, and a point charge's Sommerfeld factor at HSE06's harmonic mean mass. That analysis is by our own code. There is no spin–orbit coupling, dispersion term, vibrational entropy or narrowing of the gap by vibrations.", "lab_check": {"result": "This kind missed most of the marks that were set before it was compared with measurements. Only its levels passed. The figures are HSE06's, mostly for Si, Ge and GaN, and no gate oxide or silicon nitride was checked.", "levels": "Passed in HSE06 and DD-r²SCAN, and missed in the other two. 55 of 57 were found, and missed by 0.13 eV on average (10% of the gap), and by up to 0.67. DD-r²SCAN's missed by 0.13, HISS's by 0.18 and r²SCAN's by 0.28. Differences within a host missed by 0.14 eV, which is 90% of their mean size, though those over 0.2 eV had the right sign in 93% of pairs. The only three in oxides (Ga₂O₃ and ZnO) were all about 0.4 eV too shallow (34 to 71% of their depth). HSE06's gaps of GaN and AlN are 8% too narrow, and the other hybrids' 5 to 16% too wide. Oxides' gaps may be further off.", "relaxation_energies": "Missed. 20 were too large by 0.17 eV on average (53% of the measured mean), as an offset and not a factor, and the other hybrids' were larger still. In GaN about 0.07 eV of that comes from how the measured ones are defined. Changes within a host were good to 28%, and those over 0.1 eV had the right sign in 96% of pairs. Ten phonon energies were 37% too low, largely as they leave out the ions beyond the cell.", "light": "Missed. All 16 energies were too low, by 0.45 eV on average (17%; DD-r²SCAN's missed by 12% and HISS's by 11%) and by up to 1.3 in ZnO, though changes over 0.2 eV within a host all had the right sign. Ten widths in GaN were within 11% on average, but their order was unreliable.", "cross_sections": "Missed badly. 30 of 44 got a value. The 16 that release under three times their relaxation energy were off by a median factor of 10, and by up to 10⁵. The other 14 were off by a median factor of about 6,000, and by up to 10¹⁰ or more, nearly all too low, as were all 7 at attractive centres.", "barriers": "Missed. The cross-sections' own had a value for only 11, which missed by 0.02 eV on average, or as much as their size. Of the 16 classical barriers on the curves, 8 were under 0.1 eV, and the rest were 0.12 to 2.3 eV. So a high barrier or a small cross-section here doesn't show that the real capture is slow."}, "known_error": "A random sample, of 69 levels of 25 defects, was repeated in HSE06 in a cell about twice as large, at one k-point. In gaps over 2 eV the levels moved by 0.3% of the gap on average, the relaxation energies by 1.5% of their mean and the barriers by 5% of theirs. In narrower gaps those were 1.3%, 7% and 27%, the last mostly in a few cases. Cross-sections typically moved under twofold, but at worst by over 10⁵ (in Ge). By the later, fuller set of those repeats, about one in nine distances between the minima, and one in seven Huang–Rhys factors, moved by 10% or more. Searching 26 crossings in all coordinates changed their barriers by about 20% of their mean, and lowered 5 by over 0.1 eV. In a small cell, VASP's HSE06 repeated 172 sums of the two relaxation energies to 0.3% of their mean in the wider gaps, and to 0.5% in the narrower. In one more it ended in another electronic state, and was 55% higher. A barrier that rests on an extended curve is rough. Searching 47 defects again, with three times the random moves, found a state that was over 0.1 eV lower at 5 of their 154 stable charges (3%), all in oxides.", "definitions": "Q is the mass-weighted distance along the straight line from the higher charge's minimum (x = 0) to the lower's (x = 1). A charge's relaxation energy is its energy at the other's structure above its own minimum. Its phonon energy is from the cell's curvature along Q about that minimum, and its Huang–Rhys factor counts the phonons in its relaxation. A barrier on the curves is the least classical energy at which the two states meet, with the carrier at its band's edge. Tunnelling or a crossing off the line can make a real activation energy far lower, and a repulsive centre's field adds to it. Marcus's is (released − λ)²/4λ, for the mean relaxation energy λ, where the two are within twofold. A capture is inverted if it releases more than the final charge's relaxation energy. Light's energies are vertical ones, between the level and that band's edge. They're given where they lie in the gap and both charges keep the carrier on the defect, and don't show that it glows. A width is at half height, for a Gaussian. It takes one vibration along the line for all those in the cell, and so is narrower than they would give wherever soft and stiff ones both take part. A cross-section is for direct capture by many phonons alone, into one final structure, and is the coefficient over √(3kT/m), with the density-of-states mass. It leaves out capture through excited or hydrogen-like states, other vibrations, Auger capture and light, so a real one can be far larger. The carrier is taken to be in its band, though many oxides trap holes by themselves. A host's atom between the sites, with an empty site beside it, has sometimes just swung aside by about 1 Å, with its bonds whole. A small v is a vacancy.", "notes_with_values_in_HSE06_unless_they_name_another_method": ["Some of these results are doubtful; see the notes after them."], "band_gap_eV": {"HSE06": 5.29, "DD-r²SCAN": 5.59, "HISS": 6.02, "r²SCAN": 4.36}, "level_above_valence_band_eV": {"HSE06": 0.79, "DD-r²SCAN": 0.98, "HISS": 1.17, "r²SCAN": 0.38}, "distance_between_the_minima_u½Å": {"HSE06": 1.0, "DD-r²SCAN": 0.42, "HISS": 2.55, "r²SCAN": 1.23}, "longest_move_of_an_atom_Å": {"HSE06": 0.13, "DD-r²SCAN": 0.04, "HISS": 0.34, "r²SCAN": 0.17}, "states": [{"charge": 1, "net_spin_μB": 0, "structure_in_HSE06": "One Sc lies 0.37 Å from a 4-fold site of C, with 12 C at 1.87 to 2.62 Å. Only an atom's twelve nearest neighbours are counted, and others may be as near as the last.", "relaxation_energy_eV": {"HSE06": 0.13, "DD-r²SCAN": 0.13, "HISS": 0.34, "r²SCAN": 0.13}, "phonon_energy_meV": {"HSE06": 34, "DD-r²SCAN": 78, "HISS": 26, "r²SCAN": 31}, "Huang_Rhys_factor": {"HSE06": 3.8, "DD-r²SCAN": 1.7, "HISS": 13.0, "r²SCAN": 4.3}}, {"charge": 0, "net_spin_μB": 1, "structure_in_HSE06": "One Sc lies 0.35 Å from a 4-fold site of C, with 12 C at 1.85 to 2.64 Å. Only an atom's twelve nearest neighbours are counted, and others may be as near as the last.", "relaxation_energy_eV": {"HSE06": 0.12, "DD-r²SCAN": 0.13, "HISS": 0.18, "r²SCAN": 0.14}, "phonon_energy_meV": {"HSE06": 33, "DD-r²SCAN": 80, "HISS": 22, "r²SCAN": 30}, "Huang_Rhys_factor": {"HSE06": 3.7, "DD-r²SCAN": 1.6, "HISS": 8.2, "r²SCAN": 4.7}}], "electron_capture": {"reaction": "Sc_C(+1) + e⁻ → Sc_C(0)", "centre": "attractive", "energy_released_eV": {"HSE06": 4.5, "DD-r²SCAN": 4.61, "HISS": 4.85, "r²SCAN": 3.98}, "barrier_on_the_curves_eV": {"HSE06": "over 2.5", "DD-r²SCAN": "over 2.5", "HISS": "over 2.5", "r²SCAN": "over 2.5"}, "Marcus's_barrier_eV": {"HSE06": "over 2.5", "DD-r²SCAN": "over 2.5", "HISS": "over 2.5", "r²SCAN": "over 2.5"}, "emitted_light_eV": {"HSE06": 4.38, "DD-r²SCAN": 4.48, "HISS": 4.67, "r²SCAN": 3.84}, "its_width_at_0_K_eV": {"HSE06": 0.14, "DD-r²SCAN": 0.24, "HISS": 0.1, "r²SCAN": 0.14}, "absorbed_light_that_frees_the_carrier_eV": {"HSE06": 4.63, "DD-r²SCAN": 4.74, "HISS": 5.19, "r²SCAN": 4.11}, "doubts_on_the_cross_section": "In HSE06 the capture releases over three times its relaxation energy, where one vibration gives far too little, and other routes usually take over. An attractive centre often captures much faster through its hydrogen-like states.", "direct_multiphonon_cross_section_at_300_K_cm²": {"HSE06": "under 1e-24", "DD-r²SCAN": "under 1e-24", "HISS": "under 1e-24"}, "in_HSE06": {"coupling_eV_per_u½Å": 0.12, "coupling_taken_at": "Sc_C(0)", "Sommerfeld_factor_at_300_K": 17.0}}, "hole_capture": {"reaction": "Sc_C(0) + h⁺ → Sc_C(+1)", "centre": "neutral", "energy_released_eV": {"HSE06": 0.79, "DD-r²SCAN": 0.98, "HISS": 1.17, "r²SCAN": 0.38}, "barrier_rests_on_an_extended_curve_in": "DD-r²SCAN, HISS and r²SCAN", "barrier_on_the_curves_eV": {"HSE06": "not found, as too few points count", "r²SCAN": "0.2 to over 2.5, by where the extension begins"}, "Marcus's_barrier_eV": {"HSE06": 0.89, "DD-r²SCAN": 1.4, "HISS": 0.79, "r²SCAN": 0.11}, "emitted_light_eV": {"HSE06": 0.66, "DD-r²SCAN": 0.85, "HISS": 0.83, "r²SCAN": 0.25}, "its_width_at_0_K_eV": {"HSE06": 0.15, "DD-r²SCAN": 0.24, "HISS": 0.18, "r²SCAN": 0.11}, "absorbed_light_that_frees_the_carrier_eV": {"HSE06": 0.91, "DD-r²SCAN": 1.11, "HISS": 1.35, "r²SCAN": 0.52}, "direct_multiphonon_cross_section_at_300_K_cm²": {"DD-r²SCAN": 1e-21, "HISS": "under 1e-24"}, "in_HSE06": {"coupling_eV_per_u½Å": 0.014, "coupling_taken_at": "Sc_C(+1)", "Sommerfeld_factor_at_300_K": 1.0}}, "agreement_between_methods": {"the_level_lies": {"in the gap's lower half": "HSE06, DD-r²SCAN, HISS and r²SCAN"}, "the_lower_barrier_on_the_curves_is": {"the hole's": "DD-r²SCAN and HISS"}, "the_electron's_capture_is": {"inverted": "HSE06, DD-r²SCAN, HISS and r²SCAN"}, "the_hole's_capture_is": {"inverted": "HSE06, DD-r²SCAN, HISS and r²SCAN"}, "range_of_λ_among_the_hybrids_as_percent_of_its_mean": 79}, "atoms_in_HSE06": {"bonds_and_near_distances_that_change_most_Å_from_+1_to_0": ["C6–Sc1 2.574 → 2.448", "C7–Sc1 2.869 → 2.990", "C8–Sc1 2.869 → 2.990", "C5–Sc1 2.570 → 2.687", "C9–Sc1 2.872 → 2.763", "C10–Sc1 2.872 → 2.763"], "columns": "atom | place at x = 0, in Å from the defect's middle | move to x = 1, in Å | moments at x = 0 and 1, in μB", "nearest_atoms": ["Sc1 | 0.00 0.00 0.00 | 0.09 -0.04 -0.09 | 0.00 0.14", "C1 | -1.21 0.75 -1.21 | 0.01 -0.01 0.04 | 0.34 0.23", "C2 | 1.21 0.75 1.21 | -0.04 -0.01 -0.01 | -0.34 0.23", "C3 | -0.99 -1.39 0.99 | 0.00 0.03 0.00 | 0.00 0.00", "C4 | 0.99 -1.39 -0.99 | 0.03 -0.06 -0.03 | 0.00 0.00", "C5 | -1.80 -0.39 1.80 | 0.00 0.01 0.00 | 0.00 0.00", "C6 | 1.80 -0.39 -1.80 | 0.00 -0.01 0.00 | 0.00 0.00", "C7 | -0.88 0.51 2.68 | 0.00 0.01 0.00 | 0.00 0.01", "C8 | -2.68 0.51 0.88 | 0.00 0.01 0.00 | 0.00 0.01", "C9 | 0.88 0.51 -2.69 | -0.01 0.00 0.01 | 0.00 0.00", "C10 | 2.69 0.51 -0.88 | -0.01 0.00 0.01 | 0.00 0.00"]}, "curves_in_HSE06": {"columns": "x | Q in u½Å | the cell's energy in eV above its own minimum, of Sc_C(+1) | of Sc_C(0). Brackets mark a point that the curve leaves out, as one charge's electrons are changing their state there or before it, and a dash one that wasn't obtained.", "points": ["-3.58 | -3.59 | 2.635 | 3.621", "-2.78 | -2.79 | 1.441 | 2.212", "-1.95 | -1.95 | 0.641 | 1.205", "-1.02 | -1.02 | 0.158 | 0.512", "0.00 | 0.00 | 0.000 | 0.122", "0.25 | 0.25 | 0.009 | 0.069", "0.50 | 0.50 | 0.033 | 0.031", "0.75 | 0.75 | 0.074 | 0.008", "1.00 | 1.00 | 0.128 | 0.000", "2.06 | 2.07 | (0.481) | 0.159", "3.02 | 3.03 | (0.800) | (0.512)", "5.27 | 5.28 | – | (2.580)"]}, "host_crystal": {"primitive_cell_Å": ["0.0000 1.7799 -1.7799", "-1.7799 -1.7799 0.0000", "0.0000 1.7799 1.7799"], "supercell_matrix": [[-3, 0, 3], [-3, 0, -3], [-3, -6, -3]], "nearest_image_Å": 10.7, "means_over_directions_in_r²SCAN": {"optical_permittivity": 5.78, "static_permittivity": 5.78}, "masses_of_one_band_and_valley_in_HSE06": {"electron": {"density_of_states": 0.48, "harmonic_mean": 0.37}, "hole": {"density_of_states": 0.61, "harmonic_mean": 0.33}}}, "notes_on_the_results": {"notes_with_values_in_HSE06_unless_they_name_another_method": ["In the search for starts Sc_C(+1) had another spin within 0.1 eV, so its spin is undecided.", "Sc_C(+1) has opposed moments, and may be a broken-symmetry stand-in for its true spin state.", "In r²SCAN an atom ended over 0.25 Å from its start, so the values are for another structure than HSE06's.", "In r²SCAN the range of the hole's barrier includes an extension from a point at which two orbitals seem to mix, which tends to be too high."]}, "run_times": ["HSE06 relaxation and search for lower electronic states in our DFT code, 3 runs (216 atoms): 29 to 69 s each on one H100.", "HSE06 in our DFT code: both charges' relaxations, the points of both curves, and the searches for lower electronic states (216 atoms): 232 s on one H100.", "HSE06 relaxation of the perfect supercell, and band edges in the primitive cell, in our DFT code (216 atoms): 9 s on one H200.", "HSE06 electron–phonon couplings with the band edges in our DFT code (216 atoms): 157 s on one H100.", "DD-r²SCAN in our DFT code: both charges' relaxations, the points of both curves, and the searches for lower electronic states (216 atoms): 322 s on one H100.", "DD-r²SCAN relaxation of the perfect supercell, and band edges in the primitive cell, in our DFT code (216 atoms): 15 s on one H200.", "HISS in our DFT code: both charges' relaxations, the points of both curves, and the searches for lower electronic states (216 atoms): 294 s on one H100.", "HISS relaxation of the perfect supercell, and band edges in the primitive cell, in our DFT code (216 atoms): 27 s on one H200.", "r²SCAN in our DFT code: both charges' relaxations, the points of both curves, and the searches for lower electronic states (216 atoms): 1,455 s on 32 vCPUs (AMD EPYC 9755).", "r²SCAN relaxation of the perfect supercell, and band edges in the primitive cell, in our DFT code (216 atoms): 27 s on 32 vCPUs (Intel Xeon)."]}